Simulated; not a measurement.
{"formula": "C11H12N2O3S", "space_group": "P-1", "property": "relaxed structure and formation energy", "method": {"name": "r²SCAN+rVV10", "program": "dft", "known_error": "On molecular and organic crystals with hydrogen in our tests, none with a Hubbard U, it put 14 formation energies 0.1 eV per atom below their measured enthalpies, and made volumes 5% too small, on average. Its competing phases and elements may have used any of our builds. Put on one zero, their energies agreed within 0.13 meV per atom in nine of ten, but about one magnetic run in fifty ended in another state."}, "notes": ["The hull is built from a list of measured and predicted phases of these elements, in the same method. Most of those were relaxed by a learned potential and then loosely by DFT, which in a few left the potential's cell as it was.", "The formation energy leaves out zero-point energy, which matters with so much hydrogen, and in our tests those of compounds rich in N–H bonds lay 0.06 to 0.19 eV per atom below their measured enthalpies.", "The cohesive energy is relative to free atoms, and not to free molecules.", "An organic compound can lie far above the hull and still keep, since its bonds change only over high barriers.", "The groups are judged by their atoms' distances, and leave out bonds to metals.", "A label such as C1 counts that element's sites, in the structure's order.", "The formation energy is relative to graphite, H₂ molecules, O₂ molecules, N₂ molecules and orthorhombic S₈.", "Our list of phases has no other structure of this formula, so none was compared.", "In a crystal of molecules, the gap in r²SCAN+rVV10 was typically 35 to 45% narrower than by G₀W₀ in our tests."], "values": {"formation_energy_eV_per_atom": -0.226, "energy_above_hull_meV_per_atom": 222, "cohesive_energy_eV_per_atom": 4.85, "band_gap_eV": 2.84, "gap_is_direct": false, "least_direct_gap_eV": 2.88, "density_g_per_cm3": 1.58, "volume_Å3_per_atom": 9.15, "magnetic_order": "none", "covalent_groups_of_non_metals_per_formula_unit": {"C11H12N2O3S": 1}, "dimensions_of_bonding": 0, "is_polar": false, "nearest_neighbours_Å": {"H–N": 1.02, "C–H": 1.08, "C–O": 1.23, "C–N": 1.32, "C–C": 1.39, "C–S": 1.75}, "neighbours": {"C1 and C11": "3 H at 1.09 Å and 1 O at 1.43 Å", "C2": "2 N at 1.32 and 1.33 Å (123° apart) and 1 S at 1.75 Å", "C3 and C10": "1 O at 1.36 to 1.37 Å and 2 C at 1.39 to 1.40 Å", "C4, C8 and C9": "1 H at 1.08 Å and 2 C at 1.39 Å (C–C–C 120 to 121°)", "C5": "1 H at 1.10 Å, 2 C at 1.50 and 1.54 Å (C–C–C 118°) and 1 S at 1.82 Å", "C6": "3 C (1 at 1.39, 1 at 1.40 and 1 at 1.50 Å)", "C7": "1 O at 1.23 Å, 1 N at 1.36 Å (O–C–N 124°) and 1 C at 1.54 Å", "H1, H2, H3, H4, H6, H7, H8, H10, H11 and H12": "1 C at 1.08 to 1.10 Å", "H5": "1 N at 1.03 Å, facing 1 N at 1.88 Å (N–H···N 165°)", "H9": "1 N at 1.02 Å, facing 1 O at 1.93 Å (N–H···O 159°)", "O1 and O3": "2 C at 1.36 to 1.43 Å (117° apart)", "O2": "1 C at 1.23 Å", "N1": "2 C at 1.33 and 1.36 Å (113° apart)", "N2": "2 H at 1.02 and 1.03 Å (123° apart) and 1 C at 1.32 Å", "S": "2 C at 1.75 and 1.82 Å (90° apart)"}, "lowest_mixture_of_other_formulas": [{"formula": "C", "share_of_atoms": 0.368}, {"formula": "(NH4)2S", "space_group": "Fm-3m", "share_of_atoms": 0.221, "formation_energy_eV_per_atom": -0.377, "structure_is_from": "OQMD"}, {"formula": "(NH4)2CO3·H2O", "space_group": "Pnma", "share_of_atoms": 0.195, "formation_energy_eV_per_atom": -0.855, "structure_is_from": "OQMD"}, {"formula": "H2O", "space_group": "R-3", "share_of_atoms": 0.172, "formation_energy_eV_per_atom": -1.067, "structure_is_from": "the Materials Project"}, {"formula": "(NH4)2S5", "space_group": "P2_1/c", "share_of_atoms": 0.043, "formation_energy_eV_per_atom": -0.3, "structure_is_from": "the Materials Project"}], "energy_above_that_mixture_meV_per_atom": 222}, "structure": {"cell": {"a": 6.784, "b": 8.139, "c": 10.279, "alpha": 101, "beta": 101.89, "gamma": 100.49}, "sites": [["C", "2i", -0.0092, 0.3732, 0.1342], ["C", "2i", 0.0625, 0.0724, 0.8288], ["C", "2i", 0.1627, 0.565, 0.3498], ["C", "2i", 0.1884, 0.4306, 0.4122], ["C", "2i", 0.2023, 0.8837, 0.3666], ["C", "2i", 0.2377, 0.7353, 0.4273], ["C", "2i", 0.2592, 0.8897, 0.2296], ["C", "2i", 0.2872, 0.4635, 0.5507], ["C", "2i", 0.335, 0.7665, 0.5651], ["C", "2i", 0.361, 0.6318, 0.6277], ["C", "2i", 0.4696, 0.5431, 0.8329], ["H", "2i", 0.0802, 0.6169, 0.9681], ["H", "2i", 0.1254, 0.6996, 0.826], ["H", "2i", 0.1172, 0.3074, 0.1304], ["H", "2i", 0.1324, 0.2983, 0.3543], ["H", "2i", 0.213, 0.0183, 0.9995], ["H", "2i", 0.2951, 1.003, 0.439], ["H", "2i", 0.3083, 0.3567, 0.5961], ["H", "2i", 0.3141, 0.468, 0.8239], ["H", "2i", 0.3637, 0.0603, 0.8795], ["H", "2i", 0.3884, 0.8974, 0.6266], ["H", "2i", 0.4396, 0.5436, 0.2067], ["H", "2i", 0.4563, 0.3934, 0.0604], ["O", "2i", 0.0663, 0.545, 0.2157], ["O", "2i", 0.4285, 0.8692, 0.2141], ["O", "2i", 0.4606, 0.6783, 0.7635], ["N", "2i", 0.1142, 0.9272, 0.1348], ["N", "2i", 0.2294, 0.0531, 0.9102], ["S", "2i", 0.0666, 0.0984, 0.6642]], "relaxed_in": "r²SCAN+rVV10", "before_relaxation": {"source": "a measured one from the Crystallography Open Database", "space_group": "P-1", "cell": {"a": 6.957, "b": 8.15, "c": 10.456, "alpha": 99.8, "beta": 101.05, "gamma": 99.54}, "sites": [["C", "2i", 0.0174, 0.3767, 0.1465], ["C", "2i", 0.0524, 0.0724, 0.8266], ["C", "2i", 0.1734, 0.5665, 0.3553], ["C", "2i", 0.1988, 0.434, 0.4202], ["C", "2i", 0.2044, 0.8836, 0.3648], ["C", "2i", 0.2407, 0.735, 0.4273], ["C", "2i", 0.2617, 0.8901, 0.2298], ["C", "2i", 0.2892, 0.4662, 0.5548], ["C", "2i", 0.3302, 0.7652, 0.5618], ["C", "2i", 0.355, 0.6313, 0.6262], ["C", "2i", 0.4537, 0.5455, 0.8323], ["H", "2i", 0.045, 0.612, 0.943], ["H", "2i", 0.085, 0.685, 0.815], ["H", "2i", 0.133, 0.32, 0.146], ["H", "2i", 0.152, 0.319, 0.3717], ["H", "2i", 0.205, 0.024, 0.9833], ["H", "2i", 0.281, 0.99, 0.4259], ["H", "2i", 0.311, 0.376, 0.5956], ["H", "2i", 0.32, 0.478, 0.823], ["H", "2i", 0.324, 0.054, 0.8758], ["H", "2i", 0.374, 0.8788, 0.612], ["H", "2i", 0.461, 0.532, 0.197], ["H", "2i", 0.484, 0.394, 0.075], ["O", "2i", 0.0847, 0.5474, 0.2234], ["O", "2i", 0.4276, 0.8728, 0.215], ["O", "2i", 0.4461, 0.678, 0.7594], ["N", "2i", 0.1183, 0.9251, 0.135], ["N", "2i", 0.2146, 0.0503, 0.9037], ["S", "2i", 0.0567, 0.098, 0.6644]]}}, "measured": ["Measured at an unlisted temperature: a = 6.957 Å, b = 8.150 Å, c = 10.456 Å, α = 99.80°, β = 101.05° and γ = 99.54° (Toplak et al., Acta Crystallographica C, 2003; COD 2013504). The relaxed volume is 5.5% smaller. In the measured cell, the relaxed fractional coordinates put every atom but H within 0.20 Å of its measured place, and every H within 0.32 Å. A measured place of H is often rough, above all where it was found with X-rays, which hardly see H and put it too near the atom that it is bonded to."], "notes_on_the_results": {"notes": ["DFT reaches this structure both by itself and after a learned potential has taken the relaxation's first steps. No distortion of lower symmetry was looked for, except any that an order of spins or orbitals brings, so the crystal may be unstable against one.", "Its volume ends 5% smaller than in the measured structure from which it began. The calculation leaves out thermal and zero-point expansion.", "The strongest bonds, judged by their lengths, form separate C₁₁H₁₂O₃N₂S groups, and the shortest contact between those is H–N at 1.88 Å. Between atoms other than H it is N–N at 2.89 Å.", "No moments survive from a start with parallel spins.", "The band gap is indirect, from a point near k = (0.1, 0.21, −0.15) to a point near k = (0.34, −0.09, 0.02). The least direct gap lies at a point near k = (0.29, −0.01, 0.05). Here k is in the reciprocal axes of the conventional cell."]}, "run_times": {"relaxation_and_ground_state": ["The learned potential PET-MAD, first guess at the structure, which DFT may not use (58 atoms): 46 s on 4 vCPUs (AMD EPYC).", "r²SCAN+rVV10 single point, 2 runs (58 atoms, 24 k-points, spin-polarised): 15 to 17 s each on 16 vCPUs (AMD EPYC).", "r²SCAN+rVV10 relaxation, 3 runs (58 atoms): from 20 s (12 k-points, 12 steps) to 33 s (24 k-points, 14 steps) on 16 vCPUs (AMD EPYC), summing to 74 s.", "r²SCAN+rVV10 single point with band energies, 2 runs (58 atoms, 24 k-points): 12 s (bands at 31 k-points) and 20 s (bands at 85 k-points) on 16 vCPUs (AMD EPYC).", "Together these used 40 vCPU-minutes."]}}